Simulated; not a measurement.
{"formula": "RuRhPd", "space_group": "P4/nmm", "property": "plasma frequency and Fermi velocity", "method": {"name": "r²SCAN", "program": "The DFT code and BoltzTraP2 26.3.1", "known_error": "In our tests on 28 metals, its plasma frequencies missed the measured ones by 13% in the median and were mostly too high, most of all in the magnets Fe and FeSn, at 1.7 and 2.6 times the measured."}, "notes": ["BoltzTraP2 interpolated the bands from 1467 irreducible k-points. The sums over the Fermi surface are at 300 K, without spin–orbit coupling. The plasma frequency is Drude's, unscreened. All electrons are taken to have one mean free path λ, which isn't calculated. Correlations that make electrons heavier are left out."], "values": {"plasma_frequency_eV": 6.65, "rms_fermi_velocity_1e5_m_per_s": 4.53, "resistivity_times_mean_free_path_1e-16_ohm_m2": 5.48, "lowest_plasma_frequency_eV": 4.58, "highest_plasma_frequency_eV": 7.48, "resistivity_times_mean_free_path_along_best_axis_1e-16_ohm_m2": 4.37, "resistivity_times_mean_free_path_along_worst_axis_1e-16_ohm_m2": 11.1}, "structure": {"origin_choice": 2, "cell": {"a": 2.692, "c": 11.626}, "sites": [["Ru", "2c", 0.25, 0.25, 0.081], ["Rh", "2c", 0.25, 0.25, 0.7607], ["Pd", "2c", 0.25, 0.25, 0.4111]], "relaxed_in": "r²SCAN", "starting_structure": "a calculated one from the Alexandria database"}, "ground_state": {"method": "r²SCAN", "program": "dft", "energy_above_hull_meV_per_atom": 43, "magnetic_order": "none"}, "notes_on_the_results": {"notes": ["The plasma frequency is 7.48 eV in the ab plane and 4.58 along c, with a root mean square of 6.65. On their own k-mesh, these sums have 1.16 states per eV and atom at the Fermi level.", "The resistivity times λ is 4.37 × 10⁻¹⁶ Ω m² in the ab plane and 11.1 along c, with a harmonic mean of 5.48."]}, "run_times": {"this_property": ["r²SCAN single point with band energies, 5 runs (6 atoms, 512 k-points): from 17 s (bands at 98 k-points) to 28 s (bands at 320 k-points) on 4 vCPUs (AMD EPYC), summing to 2.0 min.", "r²SCAN single point with band energies, 3 runs (6 atoms, 512 k-points): from 8 s (bands at 588 k-points) to 13 s (bands at 734 k-points) on 16 vCPUs, summing to 31 s.", "BoltzTraP2, band interpolation and Boltzmann transport, 4 runs (6 atoms, 14 bands): from 11 s (98 irreducible k-points) to 40 s (1,467 irreducible k-points) on 4 vCPUs (AMD EPYC), summing to 89 s.", "Together these used 22 vCPU-minutes."]}}